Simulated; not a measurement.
{"formula": "Zn3Sb2(NH3)12S8·2NH3", "space_group": "P-1", "property": "Mössbauer parameters", "of": {"nucleus": "121Sb"}, "method": {"name": "r²SCAN+rVV10", "program": "dft", "known_error": "In our tests its isomer shifts missed 16 measured ones by 0.5 mm/s on average, and its quadrupole couplings missed 83 measured ones of various elements, three of them Sb's, by 10% in the median."}, "notes": ["The parameters are for atoms at rest. Velocities are for the γ ray of 37.13 keV. The coupling is eQVzz, for the ground level's tabulated quadrupole moment Q of −543 mb (Stone, IAEA, INDC(NDS)-0833, 2021).", "The isomer shift is against InSb, from the density at the nucleus by a straight line that is fitted to the measured shifts of 16 sites. In our tests that line put InSb itself at +0.47 mm/s, and not at zero. How well it ranks similar crystals hasn't been tested.", "Spin–orbit coupling is left out, which can move the gradients at and beside Sb. In our tests it moved some heavy elements' by next to nothing, and Bi's in Bi₂Se₃ by over half.", "The remaining notes are on the crystal's structure and ground state.", "In a crystal of molecules, the gap in r²SCAN+rVV10 was typically 35 to 45% narrower than by G₀W₀ in our tests."], "values": {"sites": {"Sb": {"isomer_shift_mm_per_s": 2.92, "quadrupole_coupling_mm_per_s": -3.93, "Vzz_1e21_V_per_m2": 8.97, "asymmetry": 0.52, "Vzz_axis": "towards a neighbouring S"}}}, "structure": {"cell": {"a": 7.525, "b": 8.11, "c": 12.834, "alpha": 81.85, "beta": 86.02, "gamma": 75.29}, "sites": [["Zn", "1a", 0, 0, 0], ["Zn", "2i", 0.3641, 0.272, 0.5386], ["Sb", "2i", 0.2772, 0.3267, 0.2605], ["N", "2i", 0.0331, 0.7259, 0.9894], ["N", "2i", 0.1646, 0.0171, 0.8516], ["N", "2i", 0.1775, 0.1282, 0.5628], ["N", "2i", 0.2069, 0.5144, 0.5468], ["N", "2i", 0.2542, 0.9233, 0.0849], ["N", "2i", 0.3023, 0.4099, 0.8234], ["N", "2i", 0.4712, 0.7834, 0.3382], ["H", "2i", 0.0702, 0.6546, 0.0601], ["H", "2i", 0.0842, 0.3001, 0.0319], ["H", "2i", 0.0675, 0.178, 0.6096], ["H", "2i", 0.0988, 0.9743, 0.7979], ["H", "2i", 0.0939, 0.5139, 0.596], ["H", "2i", 0.1338, 0.6803, 0.9362], ["H", "2i", 0.1296, 0.1188, 0.4913], ["H", "2i", 0.1741, 0.138, 0.8225], ["H", "2i", 0.1643, 0.5709, 0.4733], ["H", "2i", 0.1675, 0.4441, 0.8041], ["H", "2i", 0.2408, 0.8449, 0.1529], ["H", "2i", 0.2372, 0.0065, 0.5966], ["H", "2i", 0.2981, 0.0242, 0.1038], ["H", "2i", 0.2948, 0.9395, 0.8559], ["H", "2i", 0.2769, 0.5903, 0.5754], ["H", "2i", 0.3083, 0.3869, 0.9033], ["H", "2i", 0.3573, 0.8553, 0.0408], ["H", "2i", 0.3533, 0.5149, 0.8015], ["H", "2i", 0.3722, 0.7159, 0.3435], ["H", "2i", 0.4006, 0.9094, 0.3246], ["H", "2i", 0.4514, 0.2524, 0.7286], ["S", "2i", 0.0845, 0.1451, 0.3098], ["S", "2i", 0.12, 0.6107, 0.2774], ["S", "2i", 0.4124, 0.306, 0.0943], ["S", "2i", 0.4766, 0.7502, 0.6196]], "relaxed_in": "r²SCAN+rVV10", "starting_structure": "a calculated one from the Materials Project"}, "ground_state": {"method": "r²SCAN+rVV10", "program": "dft", "energy_above_hull_meV_per_atom": 0, "magnetic_order": "none"}, "notes_on_the_results": {"notes": ["By Löwdin's projections, Sb's valence shell holds 1.33 s and 2.51 p electrons, of which the p orbital along the axis of Vzz holds 0.83 electrons, and the two across it 0.84 each on average. These counts move charge from anions to cations, so they compare only between sites with like neighbours, and to about 0.03 electron. In our tests an imbalance of under 0.2 electron followed the gradient poorly. In a few test crystals an s electron was worth about −19 mm/s of shift, and a p electron +1."]}, "run_times": {"this_property": ["r²SCAN+rVV10 single point with electric field gradients (69 atoms, 60 k-points): 62 s on 16 vCPUs (Intel Xeon).", "r²SCAN+rVV10 single point (69 atoms, 60 k-points): 2.4 min on 16 vCPUs (Intel Xeon).", "Together these used 55 vCPU-minutes."]}}